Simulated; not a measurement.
{"formula": "Ta5Mn4Ru", "space_group": "P4/mmm", "property": "electric field gradients and quadrupole couplings", "method": {"name": "r²SCAN", "program": "dft", "known_error": "In our tests on 74 crystals, 83 quadrupole couplings of various elements lay typically 10% from the measured ones, and within 25% four times in five, though small ones can be far off."}, "notes": ["The gradients are for atoms at rest. Vzz is the tensor's principal value of largest size. A coupling is the size of eQVzz/h, for the isotope's tabulated quadrupole moment Q (Stone, IAEA, INDC(NDS)-0833, 2021). A site's number counts its element's sites in the structure's order.", "Spin–orbit coupling is left out, which can move the gradients at and beside Ta. In our tests it moved some heavy elements' by next to nothing, and Bi's in Bi₂Se₃ by over half."], "caution": "Some of these results are doubtful; see the notes after them.", "values": {"sites": {"Ta1": {"Vzz_1e21_V_per_m2": -1.44, "asymmetry": 0.0, "isotope": "181Ta", "quadrupole_coupling_size_MHz": 110, "highest_NQR_line_MHz": 23.6}, "Ta2": {"Vzz_1e21_V_per_m2": -2.23, "asymmetry": 0.0, "isotope": "181Ta", "quadrupole_coupling_size_MHz": 171, "highest_NQR_line_MHz": 36.6}, "Ta3": {"Vzz_1e21_V_per_m2": 2.41, "asymmetry": 0.0, "isotope": "181Ta", "quadrupole_coupling_size_MHz": 185, "highest_NQR_line_MHz": 39.6}, "Mn1": {"Vzz_1e21_V_per_m2": -0.06, "asymmetry": 0.0, "Vzz_axis": "along c", "isotope": "55Mn", "quadrupole_coupling_size_MHz": 0.466, "highest_NQR_line_MHz": 0.14}, "Mn2": {"Vzz_1e21_V_per_m2": 0.29, "asymmetry": 0.0, "Vzz_axis": "along c", "isotope": "55Mn", "quadrupole_coupling_size_MHz": 2.35, "highest_NQR_line_MHz": 0.704}, "Ru": {"Vzz_1e21_V_per_m2": 0.73, "asymmetry": 0.0, "isotope": "101Ru", "quadrupole_coupling_size_MHz": 8.14, "highest_NQR_line_MHz": 2.44}}}, "structure": {"cell": {"a": 3.064, "c": 15.372}, "sites": [["Ta", "1a", 0, 0, 0], ["Ta", "2g", 0, 0, 0.1966], ["Ta", "2g", 0, 0, 0.3929], ["Mn", "2h", 0.5, 0.5, 0.099], ["Mn", "2h", 0.5, 0.5, 0.2977], ["Ru", "1d", 0.5, 0.5, 0.5]], "relaxed_in": "r²SCAN", "starting_structure": "a calculated one from the Open Quantum Materials Database"}, "ground_state": {"method": "r²SCAN", "program": "dft", "energy_above_hull_meV_per_atom": 2, "magnetic_order": "none"}, "notes_on_the_results": {"notes": ["By Löwdin's projections, Mn1's d orbitals hold 5.98 electrons, and dxy + dx²−y² − (dxz + dyz)/2 − dz² is −0.01, with z along the axis of Vzz; Mn2's d orbitals hold 5.98 electrons, and dxy + dx²−y² − (dxz + dyz)/2 − dz² is −0.02, with z along the axis of Vzz. These counts move charge from anions to cations, so they compare only between sites with like neighbours, and to about 0.03 electron. A positive imbalance makes Vzz more positive, but uneven p orbitals, which aren't counted, often outweigh it.", "At Ta1, Ta2, Ta3 and Ru, a coarser mesh of k-points may change the gradient by up to a quarter, or by 0.04 × 10²¹ V/m² where it is small."]}, "run_times": {"this_property": ["r²SCAN single point with electric field gradients (10 atoms, 2,888 k-points): 22 s on 16 vCPUs (AMD EPYC).", "r²SCAN single point with electric field gradients (10 atoms, 1,350 k-points): 39 s on 4 vCPUs (AMD EPYC).", "r²SCAN single point (10 atoms, 676 k-points): 29 s on 4 vCPUs (AMD EPYC).", "Together these used 10 vCPU-minutes."]}}